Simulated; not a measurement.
{"molecule": "Si(NMe2)(OEt)", "what": "The cross section and rate for the ionisation of (dimethylamido)(ethoxo)silicon by electrons, with its polarisability, in the gas", "formula": "C4H11NOSi", "ligands": {"NMe2": "dimethylamido", "OEt": "ethoxo"}, "about": "Each species is calculated as one molecule in vacuum, in its lowest form found. Molecules are chosen to fill series, and some have never been made.", "series": ["The ions of Si(OEt)X, in the gas", "The ions of Si(NMe2)X, in the gas", "The ions of Si(NMe2)ₙ(OEt), in the gas", "The ions of Si(NMe2)₂₋ₙ(OEt)ₙ, in the gas"], "method": {"structure": "The lowest form found of the neutral, a singlet, from starts that the learned potential OrbMol-v2 proposed. It was relaxed in ωB97X-D3(BJ), in PySCF.", "cross_section": "The binary-encounter-Bethe (BEB) model of Kim and Rudd (Phys. Rev. A 50, 3954), a formula with no fitted constant, on the binding and kinetic energies of Hartree–Fock orbitals from PySCF 2.15.1. Those are in def2-TZVP. The level with the largest share (95%) of the orbital that ωB97X-D3(BJ)'s ion lacks is moved to ωB97M-V's vertical ionisation energy, as is any that lies above that, and the others keep Hartree–Fock's energies, which are often too deep. The rates depend strongly on those levels, so they're rougher than the peak. It's the total over all the ions that a collision gives, but leaves out excitation followed by autoionisation. Orbitals of like energies are listed together. Atoms beyond Ne have that basis uncontracted, and SBKJC core potentials, after Huo and Kim (Chem. Phys. Lett. 319, 576). Ionisation from those cores is left out.", "on_G₀W₀'s_levels": "The same sum, on ωB97X-D3(BJ)'s orbitals in that basis, with their binding energies from PySCF's G₀W₀ (density-fitted, by analytic continuation), and with no level moved. Each estimates a band of the photoelectron spectrum, without spin–orbit coupling, though beyond about 20 eV a real band often breaks up into satellites. Levels that DFT puts deeper than 40 eV only keep DFT's energies, and are marked so. A level's make-up is Löwdin's, in the free atoms' orbitals.", "dipole_and_polarisability": "ωB97M-V without its VV10 term, in PySCF, with all electrons in x2c-TZVPPall and diffuse functions. The polarisability is the electronic part alone, from the dipole in small static fields."}, "checks_against_measurements": ["On 13 measured peak cross sections of main-group molecules (etchants, CO2 and halides of Si, Ga, Ge and Sn), BEB on Hartree–Fock's levels is off by a mean of 1.54 Å² (20.6%), and it misses the limits that were set beforehand (20% in values, 50% in their differences, and 85% of those with the right sign). Its mean signed error is -9.8%, and its largest is 3.71 Å². Its differences between related molecules are 38% off, and 10 of the 11 that are clearly not zero have the right sign. On those 13, BEB on G₀W₀'s levels is off by 22.7%, and misses the limits too. On 7 more (alcohols, oxides of nitrogen and C2H2), which are too few to judge, the two are off by 12.5% and 20.6%, or 16.1% and 19.5% with a rough value for SiMe4.", "The rates, and the cross sections away from the peak, aren't checked.", "On 240 measured photoelectron bands up to 20 eV, of 50 small closed-shell molecules with no metal (matched in order), G₀W₀ is off by a mean of 0.24 eV (1.6%) and at most 1.0 eV, which passes the limit of 3% that was set beforehand. On 58 measured first bands of closed shells, many with heavy atoms, G₀W₀ is off by a mean of 0.15 eV (1.3%) and at most 0.5 eV, which passes the limit of 3% that was set beforehand. Radicals' aren't checked.", "On 16 measured polarisabilities (of hydrides, halides, three metallocenes and OsO4), ωB97M-V is off by a mean of 0.31 Å³ (3.6%), which passes the limit of 6% that was set beforehand, as do its trends. It had no case like this one, so this counts as unchecked."], "vertical_ionisation_energy_eV": {"ωB97M-V": 8.59, "PBE0-D3(BJ)": 8.36, "r²SCAN-D4": 8.22, "B2GP-PLYP-D3(BJ)": 8.42, "CCSD(T)": 8.56}, "Hartree–Fock_orbitals_[binding_eV,kinetic_eV,electrons]": [[8.9, 20.9, 2, "moved to the ionisation energy"], [9.9, 40.3, 2], [12.4, 46.0, 2], [12.7, 41.6, 2], [13.9, 33.9, 4], [14.3, 33.3, 2], [14.7, 27.4, 2], [15.1, 34.1, 2], [15.6, 41.8, 2], [16.5, 34.7, 2], [16.9, 26.9, 2], [17.2, 34.6, 2], [17.9, 31.5, 2], [19.1, 36.1, 2], [22.7, 39.3, 2], [23.4, 36.5, 2], [25.9, 37.0, 2], [27.5, 39.0, 2], [32.6, 47.0, 2], [36.6, 68.1, 2], [306.1, 436.0, 8], [423.0, 601.8, 2], [559.1, 794.4, 2]], "BEB_cross_section_Å²": {"10 eV": 0.363, "12 eV": 1.08, "15 eV": 2.5, "20 eV": 6.08, "30 eV": 11.6, "50 eV": 16.4, "70 eV": 17.4, "100 eV": 17.0, "200 eV": 13.6, "500 eV": 7.98, "1000 eV": 4.84}, "its_peak": {"eV": 76, "Å²": 17.5}, "BEB_rate_coefficient_for_Maxwellian_electrons_m³_per_s": {"kT = 2 eV": {"value": 5.6e-16, "with_the_methods'_highest_and_lowest_ionisation_energies": [5.6e-16, 6.7e-16]}, "kT = 3 eV": {"value": 3.9e-15, "with_the_methods'_highest_and_lowest_ionisation_energies": [3.9e-15, 4.3e-15]}, "kT = 5 eV": {"value": 2.3e-14, "with_the_methods'_highest_and_lowest_ionisation_energies": [2.3e-14, 2.5e-14]}, "kT = 10 eV": {"value": 1.2e-13, "with_the_methods'_highest_and_lowest_ionisation_energies": [1.2e-13, 1.2e-13]}}, "on_G₀W₀'s_levels": {"G₀W₀_levels_[binding_eV,kinetic_eV,electrons,make-up]": [[8.7, 25.2, 2, "40% Si 3s, 34% Si 3p"], [9.0, 42.7, 2, "61% N 2p"], [11.2, 47.2, 2, "50% O 2p, 21% C 2p"], [11.6, 44.3, 2, "34% O 2p, 27% C 2p"], [13.1, 34.7, 4, "45% C 2p, 31% H 1s"], [13.5, 34.3, 2, "47% C 2p, 33% H 1s"], [14.0, 28.1, 2, "59% C 2p, 38% H 1s"], [14.1, 33.1, 2, "43% C 2p, 27% H 1s"], [14.4, 40.8, 2, "54% C 2p, 27% O 2p"], [15.3, 35.0, 2, "49% C 2p, 20% N 2p"], [15.6, 27.0, 2, "50% C 2p, 24% H 1s"], [15.9, 34.2, 2, "46% C 2p"], [16.4, 30.9, 2, "46% C 2p, 20% H 1s"], [17.4, 35.2, 2, "32% C 2p, 22% O 2p"], [20.4, 40.8, 2, "32% H 1s, 30% C 2s"], [20.9, 37.1, 2, "26% C 2s, 25% H 1s"], [23.0, 38.2, 2, "47% C 2s, 31% H 1s"], [24.1, 40.3, 2, "51% C 2s, 25% H 1s"], [27.8, 47.7, 2, "45% N 2s, 23% C 2s"], [30.8, 67.8, 2, "64% O 2s"], [280.1, 435.5, 8, "99% C 1s", "DFT's"], [392.0, 601.4, 2, "100% N 1s", "DFT's"], [522.7, 793.8, 2, "100% O 1s", "DFT's"]], "BEB_cross_section_Å²": {"10 eV": 0.403, "12 eV": 1.21, "15 eV": 3.06, "20 eV": 7.31, "30 eV": 13.5, "50 eV": 18.5, "70 eV": 19.6, "100 eV": 19.0, "200 eV": 15.0, "500 eV": 8.77, "1000 eV": 5.3}, "its_peak": {"eV": 73, "Å²": 19.6}, "BEB_rate_coefficient_for_Maxwellian_electrons_m³_per_s": {"kT = 2 eV": 6.4e-16, "kT = 3 eV": 4.6e-15, "kT = 5 eV": 2.7e-14, "kT = 10 eV": 1.4e-13}, "agreement": "Its first level, at 8.73 eV, is 2% above ωB97M-V's vertical ionisation energy. Its peak is 12% above that on Hartree–Fock's levels, and its rate at kT = 3 eV is 17% above theirs."}, "in_ωB97M-V": {"dipole_moment_D": 0.71, "mean_polarisability_Å³": 14.4}, "atoms_in_ωB97X-D3(BJ)_Å": "Si 0.000 0.000 0.000; C -2.807 0.034 -0.452; N -1.646 0.245 0.395; C -1.975 0.724 1.727; H -3.375 0.973 -0.582; H -3.488 -0.712 -0.004; H -2.489 -0.326 -1.439; H -2.623 0.006 2.262; H -2.505 1.693 1.685; H -1.056 0.862 2.318; C 0.970 -2.383 -2.628; C 0.978 -0.890 -2.348; O -0.156 -0.519 -1.572; H 1.821 -2.661 -3.270; H 1.043 -2.954 -1.689; H 0.039 -2.675 -3.137; H 1.911 -0.603 -1.826; H 0.943 -0.319 -3.291", "run_times": ["ωB97X-D3(BJ) relaxations of a neutral species, with its vibrations, and its single points in four functionals and with spin–orbit coupling, and its ions at that structure, its Hartree–Fock orbitals and its dipole in small fields, in PySCF (18 atoms): 711 s on 8 vCPUs (AMD EPYC).", "ωB97X-D3(BJ) single points of a neutral and its cation, with the neutral's Hartree–Fock orbitals and G0W0 levels, in PySCF (18 atoms): 85 s on 8 vCPUs (AMD EPYC)."]}